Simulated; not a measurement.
{"formula": "Ca6CuAu3", "space_group": "P2_1/m", "property": "electric field gradients and quadrupole couplings", "method": {"name": "r²SCAN", "program": "dft", "known_error": "These runs use's own PAW data, which differ from the ground state's."}, "notes": ["The gradients are for atoms at rest. Vzz is the tensor's principal value of largest size. A coupling is the size of eQVzz/h, for the isotope's tabulated quadrupole moment Q (Stone, IAEA, INDC(NDS)-0833, 2021). A site's number counts its element's sites in the structure's order.", "Spin–orbit coupling is left out, which can move the gradients at and beside Au. In our tests it moved some heavy elements' by next to nothing, and Bi's in Bi₂Se₃ by over half."], "caution": "Some of these results are doubtful; see the notes after them.", "values": {"sites": {"Ca1": {"Vzz_1e21_V_per_m2": 0.67, "asymmetry": 0.28, "isotope": "43Ca", "quadrupole_coupling_size_MHz": 0.657, "highest_NQR_line_MHz": 0.14}, "Ca2": {"Vzz_1e21_V_per_m2": -1.35, "asymmetry": 0.35, "isotope": "43Ca", "quadrupole_coupling_size_MHz": 1.33, "highest_NQR_line_MHz": 0.282}, "Ca3": {"Vzz_1e21_V_per_m2": 2.04, "asymmetry": 0.4, "isotope": "43Ca", "quadrupole_coupling_size_MHz": 2.01, "highest_NQR_line_MHz": 0.424}, "Ca4": {"Vzz_1e21_V_per_m2": 1.57, "asymmetry": 0.24, "isotope": "43Ca", "quadrupole_coupling_size_MHz": 1.55, "highest_NQR_line_MHz": 0.33}, "Ca5": {"Vzz_1e21_V_per_m2": -1.8, "asymmetry": 0.66, "isotope": "43Ca", "quadrupole_coupling_size_MHz": 1.78, "highest_NQR_line_MHz": 0.364}, "Ca6": {"Vzz_1e21_V_per_m2": 2.17, "asymmetry": 0.21, "isotope": "43Ca", "quadrupole_coupling_size_MHz": 2.14, "highest_NQR_line_MHz": 0.457}, "Cu": {"Vzz_1e21_V_per_m2": -2.03, "asymmetry": 0.82, "isotope": "63Cu", "quadrupole_coupling_size_MHz": 10.8, "highest_NQR_line_MHz": 5.97}, "Au1": {"Vzz_1e21_V_per_m2": -13.4, "asymmetry": 0.52, "Vzz_axis": "at 26° to its shortest bond (to Cu)", "isotope": "197Au", "quadrupole_coupling_size_MHz": 177, "highest_NQR_line_MHz": 92.7}, "Au2": {"Vzz_1e21_V_per_m2": -19.1, "asymmetry": 0.99, "isotope": "197Au", "quadrupole_coupling_size_MHz": 252, "highest_NQR_line_MHz": 145}, "Au3": {"Vzz_1e21_V_per_m2": -12.2, "asymmetry": 0.09, "Vzz_axis": "towards a neighbouring Ca", "isotope": "197Au", "quadrupole_coupling_size_MHz": 161, "highest_NQR_line_MHz": 80.7}}}, "structure": {"cell": {"a": 10.879, "b": 4.275, "c": 13.161, "beta": 110.8}, "sites": [["Ca", "2e", 0.0244, 0.25, 0.3884], ["Ca", "2e", 0.0722, 0.25, 0.9073], ["Ca", "2e", 0.3994, 0.25, 0.5779], ["Ca", "2e", 0.6565, 0.25, 0.9], ["Ca", "2e", 0.6606, 0.25, 0.2041], ["Ca", "2e", 0.7472, 0.25, 0.6742], ["Cu", "2e", 0.4141, 0.25, 0.2806], ["Au", "2e", 0.1514, 0.25, 0.16], ["Au", "2e", 0.3976, 0.25, 0.9633], ["Au", "2e", 0.8021, 0.25, 0.465]], "relaxed_in": "r²SCAN", "starting_structure": "a calculated one from the Alexandria database"}, "ground_state": {"method": "r²SCAN", "program": "dft", "energy_above_hull_meV_per_atom": 85, "magnetic_order": "none"}, "notes_on_the_results": {"notes": ["By Löwdin's projections in the DFT code, Au1's d orbitals hold 9.70 electrons, and dxy + dx²−y² − (dxz + dyz)/2 − dz² is 0.00, with z along the axis of Vzz; Au2's d orbitals hold 9.71 electrons, and dxy + dx²−y² − (dxz + dyz)/2 − dz² is −0.01, with z along the axis of Vzz; Au3's d orbitals hold 9.68 electrons, and dxy + dx²−y² − (dxz + dyz)/2 − dz² is +0.01, with z along the axis of Vzz. These counts move charge from anions to cations, so they compare only between sites with like neighbours, and to about 0.03 electron. A positive imbalance makes Vzz more positive, but uneven p orbitals, which aren't counted, often outweigh it.", "The gradient at Au1, Au2 and Au3 is less sure than the known error says. Those of linear gold(I) were 11 to 38% too small, and those of square-planar gold(III) up to 1.9 mm/s off, most of all where the measured one is near zero.", "At Ca1, Ca2, Ca3, Ca4, Ca5, Ca6 and Cu, a coarser mesh of k-points may change the gradient by up to a quarter, or by 0.04 × 10²¹ V/m² where it is small.", "Where the asymmetry is near 1, Vzz's sign and axis say little."]}, "run_times": {"this_property": ["r²SCAN single point with electric field gradients (20 atoms, 360 k-points): 2.2 min on 16 vCPUs (Intel Xeon).", "r²SCAN single point with electric field gradients on a coarser k-mesh as a check (20 atoms, 160 k-points): 4.9 min on 4 vCPUs (Intel Xeon).", "r²SCAN single point (20 atoms, 160 k-points): 94 s on 16 vCPUs (Intel Xeon).", "Together these used 79 vCPU-minutes."]}}